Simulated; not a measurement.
{"molecule": "Pt(MeCp)Me2", "what": "How dimethyl(methylcyclopentadienyl)platinum ionises, takes up an electron and breaks into ions, in the gas", "formula": "C8H13Pt", "ligands": {"MeCp": "methylcyclopentadienyl", "Me": "methyl"}, "about": "Each species is calculated as one molecule in vacuum, in its lowest form found. Molecules are chosen to fill series, and some have never been made.", "series": ["The ions of M(MeCp)Me2, in the gas", "The ions of Pt(MeCp)Meₙ, in the gas", "Ions by the loss of MeCp from M(MeCp)Me2, in the gas", "Ions by the loss of MeCp from Pt(MeCp)Meₙ, in the gas", "Ions by the loss of Me from M(MeCp)Me2, in the gas", "Ions by the loss of Me from Pt(MeCp)Meₙ, in the gas"], "method": {"program": "PySCF 2.15.1, with density fitting. Our own code converges most of its orbitals, by direct minimisation, moves the atoms, and does some of its sums in a faster order.", "structures": "Relaxed in ωB97X-D3(BJ) and def2-TZVP (def2-SVP on C and H past 12 atoms), with core potentials beyond Kr, and with diffuse s and p functions for an anion. Differences of its forces gave the harmonic vibrations. Hirshfeld's charges and spins rest on spherical, spin-restricted Hartree–Fock atoms in their ground configurations, with fractional fillings.", "search": "A neutral's shapes, conformers and spins were searched with the learned potential OrbMol-v2, and then with DFT. Each ion was relaxed in its likely spins, first in def2-SVP, from the neutral's structure, from forms that the potential proposed and, with up to 8 atoms, from stretched and bent ones. It's the lowest form that any start reached, even if its bonds changed. Other isomers weren't searched for, and may lie lower.", "energies": "Differences of single points on those structures, with all electrons and scalar relativity (X2C), in x2c-TZVPPall with diffuse s, p and d functions (on H, x2c-TZVPall with a diffuse s). Each electronic state is the lowest found in ωB97X-D3(BJ), and the other methods start from it. Open shells are unrestricted, and so is a singlet where that was found to lower it. The main method is ωB97M-V, whose VV10 term is added after convergence, and B2GP-PLYP is a double hybrid. Each species has the spin that is lowest in ωB97M-V, unless all three other functionals put another lower. PBE0, and r²SCAN more so, tend to spread a hole or an extra electron too widely, which makes such ions too stable. An anion counts only if it holds its electron, in ωB97M-V and at its own structure, since the energy of one that doesn't depends on the basis.", "shared_terms": "Every method's value includes the same spin–orbit shift, from two-component X2C with Boettger's screening, in a split-valence basis, with 30% exact and 70% non-collinear Slater exchange, whose spin part is scaled where a transition metal's spin would otherwise change. In tests that scaling itself lowered a state by up to 0.14 eV (2% of an ionisation energy), and which states had it isn't recorded. The shift can also miss much of a degenerate level's lowering, which matters most in small radicals of heavy metals. Adiabatic values and thresholds are for 0 K, with the same unscaled zero-point energies. Vertical ones have none. An affinity is positive where the anion lies below the neutral.", "neutrals_whose_search_was_refined_in_PBE0-D3(BJ)_in_dft": ["Pt(MeCp)Me2", "PtMe2", "MeCp", "Pt(MeCp)Me", "CH3"]}, "checks_against_measurements": ["On 24 measured vertical ionisation energies of transition metals' compounds (d⁰ and d¹⁰ halides and oxides, metallocenes and two carbonyls), ωB97M-V is off by a mean of 0.22 eV (2.3%), which passes the limit of 5% that was set beforehand, as do its trends. It had no case like this one, so this counts as unchecked.", "On 23 measured adiabatic ionisation energies of transition metals' compounds (small oxides, carbonyls, Cp compounds and three monofluorides), ωB97M-V is off by a mean of 0.22 eV (2.9%), which passes the limit of 5% that was set beforehand, as do its trends. It had no case like this one, so this counts as unchecked.", "On 36 measured adiabatic electron affinities of transition metals' compounds (mostly oxides and carbonyls, with only two halides), ωB97M-V is off by a mean of 0.20 eV (9.8%), which passes the limit of 12% that was set beforehand, as do its trends. It had no case like this one, so this counts as unchecked.", "On 14 measured vertical detachment energies (two thirds of them of metal halides' closed-shell anions), ωB97M-V is off by a mean of 0.13 eV (2.7%), but that is too few to judge. It gave no value for 1 more. Its mean signed error is -2.0%, and its largest is 0.22 eV. Its differences between related molecules are 17% off, and 5 of the 5 that are clearly not zero have the right sign. The other methods' mean errors are PBE0-D3(BJ) 11.1% on 14, r²SCAN-D4 15.0% on 14, B2GP-PLYP-D3(BJ) 5.4% on 14, CCSD(T) 1.2% on 14.", "On 16 measured thresholds of dissociative ionisation (of halomethanes, three hydrides and three carbonyls), ωB97M-V is off by a mean of 0.25 eV (2.1%), which passes the limit of 3% that was set beforehand, as do its trends. It had no case like this one, so this counts as unchecked.", "Vertical affinities and the other thresholds have no check of their own."], "check_of_the_search": "120 of these molecules, of up to 25 atoms, were drawn at random and calculated again from other starts, with twice the search. Of 63 main-group ones, 59 kept their ionisation energies and adiabatic affinity within 0.05 eV (about 0.5% of an ionisation energy), and in 1 a value changed by over 0.2 eV or only one search found the ion. Of 57 with a transition metal, 54 kept their ionisation energies and adiabatic affinity within 0.05 eV (about 0.5% of an ionisation energy), and in none a value changed by over 0.2 eV or only one search found the ion.", "check_in_a_second_code": "Psi4 1.11 repeated ωB97M-V's single points for 56 small molecules drawn at random, from its own first guess and with no search for the electronic state. Of 99 adiabatic ionisation energies and affinities, 88 agree within 0.02 eV (about 0.2% of an ionisation energy, or 1% of an affinity), and 9 differ by over 0.1 eV. In 8 of those Psi4's total energies are the higher, as they would be if it stopped in a higher state. The median difference is 0.3 meV. ", "doubts": ["Some of these results are doubtful; see the notes after them."], "ionisation": {"vertical_ionisation_energy": {"eV": {"ωB97M-V": 6.98, "PBE0-D3(BJ)": 6.88, "r²SCAN-D4": 6.8, "B2GP-PLYP-D3(BJ)": 6.73}, "agreement": "They agree on its sign, and span 0.25 eV (4% of ωB97M-V's).", "of_which_eV": {"spin–orbit": -0.04}}, "adiabatic_ionisation_energy": {"eV": {"ωB97M-V": 6.74, "PBE0-D3(BJ)": 6.65, "r²SCAN-D4": 6.61, "B2GP-PLYP-D3(BJ)": 6.53}, "agreement": "They agree on its sign, and span 0.21 eV (3% of ωB97M-V's).", "of_which_eV": {"zero-point": 0.05, "spin–orbit": -0.02}}, "the_ion's_relaxation_from_the_neutral's_structure_in_ωB97M-V_eV": -0.31, "the_orbital_that_is_emptied_in_ωB97M-V": {"percent_on": {"C 2p": 54, "Pt 5d": 39, "H 1s": 5}, "rms_radius_Å": 1.9, "without_that_electron_it_is_a": "singlet"}}, "attachment": {"vertical_electron_affinity": {"eV": {"ωB97M-V": 1.17, "PBE0-D3(BJ)": 1.04, "r²SCAN-D4": 0.97, "B2GP-PLYP-D3(BJ)": 1.17}, "agreement": "They agree on its sign, and span 0.20 eV (17% of ωB97M-V's).", "of_which_eV": {"spin–orbit": -0.04}}, "adiabatic_electron_affinity": {"eV": {"ωB97M-V": 1.58, "PBE0-D3(BJ)": 1.5, "r²SCAN-D4": 1.5, "B2GP-PLYP-D3(BJ)": 1.63}, "agreement": "They agree on its sign, and span 0.13 eV (8% of ωB97M-V's).", "of_which_eV": {"zero-point": 0.08, "spin–orbit": -0.03}}, "anion's_vertical_detachment_energy": {"eV": {"ωB97M-V": 2.25, "PBE0-D3(BJ)": 2.1, "r²SCAN-D4": 2.03, "B2GP-PLYP-D3(BJ)": 2.26}, "agreement": "They agree on its sign, and span 0.23 eV (10% of ωB97M-V's).", "of_which_eV": {"spin–orbit": -0.08}}, "the_ion's_relaxation_from_the_neutral's_structure_in_ωB97M-V_eV": -0.32, "the_extra_electron's_orbital_in_the_relaxed_anion_in_ωB97M-V": {"percent_on": {"C 2p": 46, "Pt 5d": 45, "Pt 6s": 5}, "rms_radius_Å": 2.0, "without_that_electron_it_is_a": "doublet"}}, "breaking": {"a_threshold_is": "The least energy that an electron has to bring, for two parts at rest in their lowest forms. An ion can appear later than that, since no barrier or rate of breaking is calculated, and attachment happens only at the molecule's resonances, which aren't calculated either. A negative threshold means that the step gives out energy. To break a bond into neutrals or an ion pair, an electron usually has to excite the molecule first, which can take several eV more than the energy given. Only the breaks that are listed were calculated, and another, such as one within a ligand or the loss of H2 or HX, may need less.", "breaks": [{"parts": [{"species": "PtMe2", "name": "dimethylplatinum", "spins": {"PtMe2": "singlet", "PtMe2⁺": "doublet", "PtMe2⁻": "doublet"}, "in_ωB97M-V_eV": {"adiabatic ionisation energy": 8.29, "adiabatic electron affinity": 0.95}}, {"species": "MeCp", "name": "methylcyclopentadienyl radical", "spins": {"MeCp": "doublet", "MeCp⁺": "triplet", "MeCp⁻": "singlet"}, "in_ωB97M-V_eV": {"adiabatic ionisation energy": 8.0, "adiabatic electron affinity": 1.6}}], "thresholds": [{"bond dissociation energy at 0 K": "Pt(MeCp)Me2 → PtMe2 + MeCp", "eV": {"ωB97M-V": 2.35, "PBE0-D3(BJ)": 2.28, "r²SCAN-D4": 2.23, "B2GP-PLYP-D3(BJ)": 2.41}, "agreement": "They agree on its sign, and span 0.18 eV (8% of ωB97M-V's).", "of_which_eV": {"zero-point": -0.13, "spin–orbit": 0.11}}, {"dissociative ionisation": "e⁻ + Pt(MeCp)Me2 → PtMe2⁺ + MeCp + 2 e⁻", "eV": {"ωB97M-V": 10.64, "PBE0-D3(BJ)": 10.59, "r²SCAN-D4": 10.57, "B2GP-PLYP-D3(BJ)": 10.83}, "agreement": "They agree on its sign, and span 0.26 eV (2% of ωB97M-V's).", "of_which_eV": {"zero-point": -0.13, "spin–orbit": -0.1}, "dissociation_energy_of_Pt(MeCp)Me2⁺_into_these_in_ωB97M-V_eV": 3.91}, {"dissociative ionisation": "e⁻ + Pt(MeCp)Me2 → PtMe2 + MeCp⁺ + 2 e⁻", "eV": {"ωB97M-V": 10.35, "PBE0-D3(BJ)": 10.19, "r²SCAN-D4": 10.07, "B2GP-PLYP-D3(BJ)": 10.28}, "agreement": "They agree on its sign, and span 0.28 eV (3% of ωB97M-V's).", "of_which_eV": {"zero-point": -0.1, "spin–orbit": 0.11}, "dissociation_energy_of_Pt(MeCp)Me2⁺_into_these_in_ωB97M-V_eV": 3.62}, {"dissociative attachment": "e⁻ + Pt(MeCp)Me2 → PtMe2⁻ + MeCp", "eV": {"ωB97M-V": 1.4, "PBE0-D3(BJ)": 1.42, "r²SCAN-D4": 1.37, "B2GP-PLYP-D3(BJ)": 1.62}, "agreement": "They agree on its sign, and span 0.25 eV (18% of ωB97M-V's).", "of_which_eV": {"zero-point": -0.24, "spin–orbit": 0.06}, "dissociation_energy_of_Pt(MeCp)Me2⁻_into_these_in_ωB97M-V_eV": 2.97}, {"dissociative attachment": "e⁻ + Pt(MeCp)Me2 → PtMe2 + MeCp⁻", "eV": {"ωB97M-V": 0.75, "PBE0-D3(BJ)": 0.74, "r²SCAN-D4": 0.72, "B2GP-PLYP-D3(BJ)": 0.75}, "agreement": "They agree on its sign, and span 0.03 eV (4% of ωB97M-V's).", "of_which_eV": {"zero-point": -0.15, "spin–orbit": 0.11}, "dissociation_energy_of_Pt(MeCp)Me2⁻_into_these_in_ωB97M-V_eV": 2.33}, {"ion pair": "e⁻ + Pt(MeCp)Me2 → PtMe2⁺ + MeCp⁻ + e⁻", "eV": {"ωB97M-V": 9.04, "PBE0-D3(BJ)": 9.05, "r²SCAN-D4": 9.07, "B2GP-PLYP-D3(BJ)": 9.18}, "agreement": "They agree on its sign, and span 0.14 eV (2% of ωB97M-V's).", "of_which_eV": {"zero-point": -0.15, "spin–orbit": -0.1}}]}, {"parts": [{"species": "Pt(MeCp)Me", "name": "methyl(methylcyclopentadienyl)platinum", "spins": {"Pt(MeCp)Me": "singlet", "Pt(MeCp)Me⁺": "doublet", "Pt(MeCp)Me⁻": "doublet"}, "in_ωB97M-V_eV": {"adiabatic ionisation energy": 6.83, "adiabatic electron affinity, to Pt(MeCp)Me⁻ (rearranged)": 1.5}, "notes": ["Pt(MeCp)Me⁻ has 1 stretched or broken Pt–C bond (3.09 Å)."]}, {"species": "CH3", "name": "methyl radical", "spins": {"CH3": "doublet", "CH3⁺": "singlet", "CH3⁻": "singlet"}, "in_ωB97M-V_eV": {"adiabatic ionisation energy": 9.74, "adiabatic electron affinity": 0.05}}], "thresholds": [{"bond dissociation energy at 0 K": "Pt(MeCp)Me2 → Pt(MeCp)Me + CH3", "eV": {"ωB97M-V": 2.59, "PBE0-D3(BJ)": 2.54, "r²SCAN-D4": 2.46, "B2GP-PLYP-D3(BJ)": 2.44}, "agreement": "They agree on its sign, and span 0.15 eV (6% of ωB97M-V's).", "of_which_eV": {"zero-point": -0.21, "spin–orbit": -0.01}}, {"dissociative ionisation": "e⁻ + Pt(MeCp)Me2 → Pt(MeCp)Me⁺ + CH3 + 2 e⁻", "eV": {"ωB97M-V": 9.41, "PBE0-D3(BJ)": 9.29, "r²SCAN-D4": 9.2, "B2GP-PLYP-D3(BJ)": 9.32}, "agreement": "They agree on its sign, and span 0.21 eV (2% of ωB97M-V's).", "of_which_eV": {"zero-point": -0.2, "spin–orbit": -0.02}, "dissociation_energy_of_Pt(MeCp)Me2⁺_into_these_in_ωB97M-V_eV": 2.68}, {"dissociative ionisation": "e⁻ + Pt(MeCp)Me2 → Pt(MeCp)Me + CH3⁺ + 2 e⁻", "eV": {"ωB97M-V": 12.32, "PBE0-D3(BJ)": 12.53, "r²SCAN-D4": 12.61, "B2GP-PLYP-D3(BJ)": 12.22}, "agreement": "They agree on its sign, and span 0.39 eV (3% of ωB97M-V's).", "of_which_eV": {"zero-point": -0.17, "spin–orbit": -0.01}, "dissociation_energy_of_Pt(MeCp)Me2⁺_into_these_in_ωB97M-V_eV": 5.59}, {"dissociative attachment": "e⁻ + Pt(MeCp)Me2 → Pt(MeCp)Me⁻ (rearranged) + CH3", "eV": {"ωB97M-V": 1.09, "PBE0-D3(BJ)": 1.08, "r²SCAN-D4": 0.94, "B2GP-PLYP-D3(BJ)": 1.09}, "agreement": "They agree on its sign, and span 0.15 eV (14% of ωB97M-V's).", "of_which_eV": {"zero-point": -0.31, "spin–orbit": -0.04}, "dissociation_energy_of_Pt(MeCp)Me2⁻_into_these_in_ωB97M-V_eV": 2.67}, {"dissociative attachment": "e⁻ + Pt(MeCp)Me2 → Pt(MeCp)Me + CH3⁻", "eV": {"ωB97M-V": 2.53, "PBE0-D3(BJ)": 2.62, "r²SCAN-D4": 2.59, "B2GP-PLYP-D3(BJ)": 2.49}, "agreement": "They agree on its sign, and span 0.13 eV (5% of ωB97M-V's).", "of_which_eV": {"zero-point": -0.24, "spin–orbit": -0.01}, "dissociation_energy_of_Pt(MeCp)Me2⁻_into_these_in_ωB97M-V_eV": 4.11}, {"ion pair": "e⁻ + Pt(MeCp)Me2 → Pt(MeCp)Me⁺ + CH3⁻ + e⁻", "eV": {"ωB97M-V": 9.36, "PBE0-D3(BJ)": 9.37, "r²SCAN-D4": 9.33, "B2GP-PLYP-D3(BJ)": 9.37}, "agreement": "They agree on its sign, and span 0.04 eV (0% of ωB97M-V's).", "of_which_eV": {"zero-point": -0.23, "spin–orbit": -0.02}}]}], "notes": ["In ωB97M-V the lowest dissociative ionisation here is e⁻ + Pt(MeCp)Me2 → Pt(MeCp)Me⁺ + CH3 + 2 e⁻, at 9.41 eV. It's the lowest in the other methods too.", "In ωB97M-V the lowest dissociative attachment here is e⁻ + Pt(MeCp)Me2 → PtMe2 + MeCp⁻, at 0.75 eV. It's the lowest in the other methods too."]}, "structures": [{"species": "Pt(MeCp)Me2", "spin": "doublet", "⟨S²⟩_in_ωB97M-V": 0.75, "in_ωB97X-D3(BJ)": {"parts": [{"part": "Pt", "count": 1, "Hirshfeld_charge_e": 0.38, "Hirshfeld_spin": 0.56}, {"part": "MeCp", "count": 1, "distances_Å": {"Pt–C": [2.299, 2.3, 2.303, 2.304, 2.325]}, "Hirshfeld_charge_e": -0.03, "Hirshfeld_spin": 0.4}, {"part": "Me", "count": 2, "distances_Å": {"Pt–C": 2.046}, "Hirshfeld_charge_e": -0.18, "Hirshfeld_spin": 0.02}], "angles_degrees": {"C–Pt–C": [86], "C–Pt–MeCp": [137]}, "zero_point_energy_eV": 5.036, "atoms_Å": "Pt 0.000 0.000 0.000; C -1.526 -1.561 -0.735; C -2.254 -0.572 0.008; C -3.045 -0.805 1.258; C -2.096 0.677 -0.678; C -1.306 0.456 -1.838; C -0.951 -0.936 -1.872; H -1.446 -2.615 -0.471; H -4.088 -1.066 1.011; H -3.061 0.096 1.888; H -2.619 -1.631 1.846; H -2.525 1.628 -0.364; H -1.010 1.209 -2.568; H -0.342 -1.420 -2.634; C 1.596 -1.052 0.729; H 1.657 -0.958 1.825; H 2.540 -0.665 0.311; H 1.510 -2.120 0.471; C 0.883 1.642 0.842; H 0.905 1.540 1.940; H 0.325 2.558 0.588; H 1.923 1.756 0.500"}}, {"species": "Pt(MeCp)Me2⁺", "spin": "singlet", "spins_relaxed": ["singlet", "triplet"], "starts_relaxed": {"by the learned potential": 30, "by DFT": 4}, "in_ωB97X-D3(BJ)": {"parts": [{"part": "Pt", "count": 1, "Hirshfeld_charge_e": 0.56}, {"part": "MeCp", "count": 1, "distances_Å": {"Pt–C": [2.082, 2.266, 2.267, 2.328, 2.328]}, "Hirshfeld_charge_e": 0.52}, {"part": "Me", "count": 2, "distances_Å": {"Pt–C": 2.031}, "Hirshfeld_charge_e": -0.03}], "angles_degrees": {"C–Pt–C": [86], "C–Pt–MeCp": [134, 135]}, "zero_point_energy_eV": 5.086, "atoms_Å": "Pt 0.000 0.000 0.000; C -1.471 -1.579 -0.692; C -2.012 -0.511 0.165; C -2.666 -0.701 1.489; C -2.050 0.717 -0.647; C -1.372 0.449 -1.826; C -1.012 -0.980 -1.853; H -1.365 -2.624 -0.401; H -3.724 -0.966 1.318; H -2.635 0.222 2.084; H -2.195 -1.519 2.051; H -2.447 1.677 -0.316; H -1.131 1.169 -2.610; H -0.465 -1.470 -2.661; C 1.322 -1.112 1.068; H 1.408 -0.828 2.123; H 2.291 -0.910 0.572; H 1.090 -2.182 0.976; C 0.630 1.566 1.132; H 0.713 1.340 2.202; H -0.028 2.432 0.976; H 1.641 1.801 0.749"}}, {"species": "Pt(MeCp)Me2⁻", "spin": "singlet", "spins_relaxed": ["singlet", "triplet"], "starts_relaxed": {"by the learned potential": 26, "by DFT": 4}, "in_ωB97X-D3(BJ)": {"parts": [{"part": "Pt", "count": 1, "Hirshfeld_charge_e": 0.24}, {"part": "MeCp", "count": 1, "distances_Å": {"Pt–C": [2.199, 2.377, 2.377, 2.845, 2.845]}, "Hirshfeld_charge_e": -0.63}, {"part": "Me", "count": 2, "distances_Å": {"Pt–C": 2.043}, "Hirshfeld_charge_e": -0.3}], "angles_degrees": {"C–Pt–C": [84], "C–Pt–MeCp": [136]}, "zero_point_energy_eV": 4.956, "atoms_Å": "Pt 0.000 0.000 0.000; C 0.476 1.416 -1.849; C 1.413 1.499 -0.770; C 1.631 2.676 0.143; C 2.206 0.308 -0.830; C 1.908 -0.366 -2.079; C 0.863 0.304 -2.694; H -0.240 2.198 -2.114; H 0.685 3.208 0.329; H 2.027 2.349 1.117; H 2.349 3.395 -0.297; H 3.054 0.089 -0.176; H 2.352 -1.308 -2.409; H 0.335 -0.016 -3.596; C -2.025 -0.098 0.251; H -2.323 0.051 1.307; H -2.420 -1.085 -0.061; H -2.540 0.672 -0.354; C 0.043 -1.417 1.472; H -0.302 -1.001 2.438; H 1.070 -1.801 1.621; H -0.608 -2.283 1.241"}}], "notes_on_the_results": {"doubts": ["The methods disagree on the spin of MeCp⁺: the singlet is lower in ωB97M-V, by up to 0.04 eV. The relaxed MeCp⁺ is taken as the triplet in every method.", "The triplet of Pt(MeCp)Me lies too close to its singlet to be sure of its spin."]}, "run_times": ["ωB97X-D3(BJ) relaxations of a neutral species, with its vibrations, and its single points in four functionals and with spin–orbit coupling, and its ions at that structure, its Hartree–Fock orbitals and its dipole in small fields, in PySCF (22 atoms): 1,607 s on 16 vCPUs (AMD EPYC).", "search over the ions' shapes, conformers and spins, with the learned potential OrbMol-v2, 5 runs (4 to 22 atoms): 24 to 186 s each on 4 vCPUs (AMD EPYC, Intel Xeon).", "ωB97X-D3(BJ) relaxations of a cation, with its vibrations, and its single points in four functionals and with spin–orbit coupling, in PySCF (22 atoms): 822 s on 16 vCPUs (AMD EPYC).", "ωB97X-D3(BJ) relaxations of an anion, with its vibrations, and its single points in four functionals and with spin–orbit coupling, in PySCF (22 atoms): 1,639 s on 16 vCPUs (AMD EPYC).", "ωB97X-D3(BJ) relaxations of a neutral species, with its vibrations, and its single points in four functionals and with spin–orbit coupling, and its ions at that structure, its Hartree–Fock orbitals and its dipole in small fields, in PySCF, 3 runs (4 to 13 atoms): 35 to 669 s each on 4 vCPUs (AMD EPYC).", "ωB97X-D3(BJ) relaxations of a cation, with its vibrations, and its single points in four functionals and with spin–orbit coupling, in PySCF, 3 runs (4 to 13 atoms): 17 to 575 s each on 4 vCPUs (AMD EPYC, Intel Xeon).", "ωB97X-D3(BJ) relaxations of an anion, with its vibrations, and its single points in four functionals and with spin–orbit coupling, in PySCF, 3 runs (4 to 13 atoms): 29 to 657 s each on 4 vCPUs (AMD EPYC).", "ωB97X-D3(BJ) relaxations of a neutral species, with its vibrations, and its single points in four functionals and with spin–orbit coupling, and its ions at that structure, its Hartree–Fock orbitals and its dipole in small fields, in PySCF (18 atoms): 1,249 s on 8 vCPUs (AMD EPYC).", "ωB97X-D3(BJ) relaxations of a cation, with its vibrations, and its single points in four functionals and with spin–orbit coupling, in PySCF (18 atoms): 1,480 s on 8 vCPUs (AMD EPYC).", "ωB97X-D3(BJ) relaxations of an anion, with its vibrations, and its single points in four functionals and with spin–orbit coupling, in PySCF (18 atoms): 2,611 s on 8 vCPUs (AMD EPYC)."]}